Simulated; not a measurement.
{"formula": "C10H8Cu2N8", "space_group": "P2_1/c", "property": "orbital make-up of the electronic states", "method": {"name": "r²SCAN+rVV10, with Löwdin's projections of the states", "program": "our DFT code", "known_error": "In our tests on 61 crystals, our DFT code and VASP agreed within 0.05 eV on a centre and 1 point on a share nine times in ten, but another choice of orbitals often changes a share by 10 to 60% of itself, and typically moves a centre by 0.1 eV, or by 0.3 for an early metal's d and 0.7 for a metal's p."}, "notes": ["Our DFT code projects the states on free atoms' orbitals, made orthogonal by Löwdin's method, and our own script averages over energy, so counts and shares are approximate.", "A shell's centre is the mean energy of the middle 80% of its filled states, over all its element's atoms, and its marks are the means around their 10% and 90% points. Its count includes its share of the bonds, so a formally empty shell has one too.", "Energies are from the valence-band top, and states are counted down to −12 eV. A shell may have gaps between its marks, so its centre is a mean and needn't be a level. Weight in a distant band can pull a mark far out, and the centre too.", "The shares of the highest filled and the lowest empty state are means over any states that are degenerate with them. Those within 0.3 eV can differ, since a flatter band nearby can outweigh that state.", "The rest of the states lies in shells that aren't named, such as most elements' outer s, or in no orbital, as between the atoms. Most metals' empty p shells aren't projected on, so their neighbours' counts and shares take in part of that weight.", "The remaining notes are on the crystal's structure and ground state.", "r²SCAN makes azides too stable beside N₂. So an azide can seem stable though the real one would release energy by giving off N₂."], "caution": "Some of these results are doubtful; see the notes after them.", "values": {"filled_shells": {"Cu 3d": {"electrons_per_atom": 9.7, "centre_eV": -1.16, "lower_mark_eV": -3.5, "upper_mark_eV": -0.2}, "C 2p": {"electrons_per_atom": 2.6, "centre_eV": -6.29, "lower_mark_eV": -9.9, "upper_mark_eV": -3.0}, "N 2p": {"electrons_per_atom": 3.3, "centre_eV": -6.03, "lower_mark_eV": -8.9, "upper_mark_eV": -1.6}, "H 1s": {"electrons_per_atom": 0.6, "centre_eV": -7.29, "lower_mark_eV": -10.1, "upper_mark_eV": -4.7}}, "shares_within_0.3_eV_of_the_valence_band_top_percent": {"Cu 3d": 65, "N 2p": 29, "C 2p": 2, "the rest": 5}, "shares_within_0.3_eV_of_the_conduction_band_bottom_percent": {"C 2p": 63, "N 2p": 29, "Cu 3d": 5, "the rest": 4}, "shares_of_the_highest_filled_state_percent": {"Cu 3d": 62, "N 2p": 34, "C 2p": 1, "the rest": 3}, "shares_of_the_lowest_empty_state_percent": {"C 2p": 60, "N 2p": 30, "Cu 3d": 6, "the rest": 4}}, "structure": {"cell": {"a": 8.8, "b": 7.762, "c": 10.03, "beta": 124.87}, "sites": [["Cu", "4e", 0.0478, 0.1405, 0.1107], ["C", "4e", 0.2551, 0.0633, 0.6232], ["C", "4e", 0.3238, 0.1851, 0.0475], ["C", "4e", 0.3563, 0.5328, 0.0837], ["C", "4e", 0.427, 0.228, 0.5053], ["C", "4e", 0.4461, 0.0486, 0.5223], ["N", "4e", 0.0968, 0.6884, 0.3084], ["N", "4e", 0.1131, 0.7102, 0.7307], ["N", "4e", 0.1347, 0.614, 0.6512], ["N", "4e", 0.2375, 0.2354, 0.6059], ["H", "4e", 0.1857, 0.0027, 0.6719], ["H", "4e", 0.3058, 0.0464, 0.0334], ["H", "4e", 0.3614, 0.6706, 0.1009], ["H", "4e", 0.4925, 0.1982, 0.9598]], "relaxed_in": "r²SCAN+rVV10", "starting_structure": "a measured one from the Crystallography Open Database"}, "ground_state": {"method": "r²SCAN+rVV10", "program": "our DFT code", "energy_above_hull_meV_per_atom": 318, "magnetic_order": "none"}, "notes_on_the_results": {"notes": ["What a shell has below the lowest energy that is counted, as in the 2s bands of N, O and F, is left out, so its count can be short. That limit may run through a band here, so the marks and centres of H 1s may depend on it.", "The remaining notes are on the crystal's structure and ground state.", "Its volume ends 8% smaller than in the measured structure from which it began.", "At its size, the gap in r²SCAN+rVV10 is typically 20 to 40% too narrow, by our tests, and can be under half the real one."]}, "run_times": {"this_property": ["Our DFT code, r²SCAN+rVV10 single point with density of states (56 atoms, 4×4×4 k-mesh, 7×7×7 k-mesh for the density of states): 92 s on 16 vCPUs (AMD EPYC)."]}}